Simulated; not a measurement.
{"formula": "Na8Ga2O7", "space_group": "P2_1/c", "property": "point defect", "of": {"defect": "interstitial Na"}, "method": {"name": "r²SCAN supercell at one k-point, searched from several starting structures in PBEsol, corrected for its size, and set against HSE06's band edges", "program": "VASP 6.6.1, with our DFT code for the band edges and the permittivity, and pydefect 0.10.1 for the correction"}, "notes": ["Charges from +1 to −1 were calculated, in a supercell of 68 atoms whose images lie 8.6 Å apart. There, at one mean-value k-point, away from Γ, VASP relaxed six defect structures with PBEsol, and then, with r²SCAN, the best at each charge that the defect held. A relaxation stops, often at its first step in the second functional, once it is predicted to gain under 4 meV more in the first or 8 meV in the second, and that gain is counted. One that runs out of steps may have up to 50 meV left. The size correction (after Kumagai and Oba) uses a static permittivity of 7.4 to 9.9 by axis.", "Only its likeliest places were calculated, so a lower one may have been missed. Only the nearest neighbours are listed, so longer bonds may be left out. HSE06 often makes so wide a gap too narrow, by a few tenths of an eV or, in the widest, by over 2 eV, so levels may lie further from one edge or both than is given, and one just inside the true gap may be missed. The edges' error also passes into the formation energies of charged states, and of those with a shallow or localised carrier.", "The remaining notes are on the crystal's structure and ground state.", "The gap in r²SCAN is typically 20 to 30% too narrow, by our tests."], "values": {"host_band_gap_eV": 3.98, "stable_charges": [1, 0], "transition_levels": [{"charges": "+1/0", "above_valence_band_eV": 3.9, "below_conduction_band_eV": 0.08, "kind": "shallow donor"}], "formation_energy_with_fermi_level_at_valence_band_top_eV": {"+1": -2.27, "0": 1.63}, "formation_energy_with_fermi_level_in_mid_gap_eV": -0.28, "growth_for_these_energies": {"favours_the_defect": "most", "chemical_potentials_from_elements_at_0_K_eV": {"Na": 0.0}, "in_equilibrium_with": ["elemental Na"]}, "opposite_growth": {"chemical_potentials_from_elements_at_0_K_eV": {"Na": -1.7}, "in_equilibrium_with": ["O₂ gas at 1000 K and 1 bar", "solid NaGaO₂ from the Materials Project"], "adds_to_formation_energy_eV": 1.7}}, "structure": {"cell": {"a": 8.611, "b": 10.914, "c": 9.969, "beta": 107.69}, "sites": [["Na", "4e", -0.0002, 0.2321, 0.1277], ["Na", "4e", 0.0687, 0.0281, 0.6434], ["Na", "4e", 0.1596, 0.5039, 0.4828], ["Na", "4e", 0.2132, 0.2502, 0.9294], ["Na", "4e", 0.2435, 0.5539, 0.7904], ["Na", "4e", 0.3824, 0.026, 0.5781], ["Na", "4e", 0.3946, 0.7402, 0.4679], ["Na", "4e", 0.4139, 0.0381, 0.8566], ["Ga", "4e", 0.1927, 0.7158, 0.154], ["Ga", "4e", 0.4068, 0.2026, 0.226], ["O", "4e", 0.0446, 0.6526, 0.6073], ["O", "4e", 0.1729, 0.616, 0.9976], ["O", "4e", 0.1784, 0.6184, 0.3013], ["O", "4e", 0.2503, 0.1757, 0.6834], ["O", "4e", 0.3979, 0.1115, 0.379], ["O", "4e", 0.394, 0.1106, 0.0675], ["O", "4e", 0.3971, 0.7021, 0.7175]], "relaxed_in": "r²SCAN", "starting_structure": "a measured one from the Crystallography Open Database"}, "ground_state": {"method": "r²SCAN", "program": "our DFT code", "energy_above_hull_meV_per_atom": 0, "magnetic_order": "none"}, "notes_on_the_results": {"notes": ["Aligned by the mean electrostatic potential, HSE06's valence-band top lies 0.76 eV below r²SCAN's, and its conduction-band bottom 0.22 eV above r²SCAN's, whose gap is 3.00 eV with the supercell's settings. Unless it is said below, a deep level stays put while those edges move, so its depth changes by that edge's shift.", "The level (+1/0) is shallow: no deeper state of its electron was found by a search that began in PBEsol, and a hydrogen-like model with a calculated band mass of 0.39 free-electron masses binds it by roughly 0.075 eV.", "At a charge of +1, it has 4 O at 2.23 to 2.57 Å and 3 Na at 2.38 to 2.44 Å, and one O atom has moved 1.0 Å towards it.", "O₂ is taken as no richer than at 1000 K and 1 bar, and all else is at 0 K. With the Fermi level less than 2.27 eV above the valence-band top its energy is below zero, so it would form until it had pushed the Fermi level back."], "on_the_method": {"known_error": "This sort of defect wasn't checked systematically, but donors' levels deeper than 0.1 eV were 0.4 eV from measured ones on average, and anion vacancies' 0.6 eV; formation energies were 0.5 eV off for Schottky and Frenkel pairs, nearly all in halides, and a like calculation of neutral oxygen vacancies was 0.8 eV off."}}, "run_times": {"this_property": ["Our DFT code, r²SCAN single point (68 atoms, 12 k-points): 8 s on 16 vCPUs (AMD EPYC).", "Our DFT code, HSE06 single point with band energies (68 atoms, 12 k-points, bands at 1 k-point): 4.1 min on 32 vCPUs (AMD EPYC).", "Our DFT code, r²SCAN single point with band energies (68 atoms, 24 k-points, bands at 4 k-points): 17 s on 16 vCPUs (AMD EPYC).", "Our DFT code, r²SCAN DFPT Γ-point phonons, permittivity and Born charges with their ground state (68 atoms, 12 k-points, further k-points of its own for the field's response): 6.3 min on 16 vCPUs (AMD EPYC).", "pydefect, finite-size charge corrections, 6 runs: 1 to 2 s each on 4 vCPUs (AMD EPYC), summing to 9 s.", "Its runs, timed or not, include those on the perfect crystal, and any on an element, but not those behind its hull of competing phases."]}}